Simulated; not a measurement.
{"formula": "Na3TmSi2O7", "space_group": "P6_3", "property": "relaxed structure and formation energy", "method": {"name": "r²SCAN", "program": "our DFT code", "known_error": "On compounds of trivalent lanthanides with 4f in the core in our tests, it missed measured volumes by 1.5% and five formation enthalpies by 0.1 eV per atom on average. Its competing phases and elements may have used any of our builds. Put on one zero, their energies agreed within 0.13 meV per atom in nine of ten, but about one magnetic run in fifty ended in another state."}, "notes": ["A learned potential took the relaxation's first steps, and DFT finished it. No distortion of lower symmetry was looked for, except any that an order of spins or orbitals brings, so the crystal may be unstable against one.", "The hull is built from a list of measured and predicted phases of these elements, in the same method. Most of those were relaxed by a learned potential and then loosely by DFT, which in a few left the potential's cell as it was.", "A label such as Na1 counts that element's sites, in the structure's order.", "The formation energy is relative to bcc Na, hcp Tm (taken without spin, though weak 5d moments would lower that metal by about 25 meV per atom in r²SCAN with 4f frozen), diamond Si and O₂ molecules.", "Our list of phases has no other structure of this formula, so none was compared.", "Tm is calculated as trivalent, with its 4f electrons held in the core, so their moment and levels are left out. Its PAW file is pslibrary's, regenerated with an added f projector that was set by agreement with VASP.", "Holding 4f in the core leaves false steps in formation energy from one lanthanide to the next. In our tests against measurement, and relative to La₂O₃, the sesquioxides in plain r²SCAN are bound too weakly by 0.4 eV for each Pr, 0.25 for Nd and 0.1 for Sm, and too strongly by up to 0.1 for Tb to Er and 0.2 for Tm. Gd's and Lu's, with 4f in the valence, are 0.15 and 0.2 too weak on that scale. The steps are smaller in alloys. The energy above the hull mostly cancels these steps. A frozen 4f shell overstates the lanthanides' contraction. In our r²SCAN tests against measured cells, insulators' volumes were typically 2% too large with Pr or Nd and 1 to 2% too small with Dy to Tm, against 0.5% too large with Y, La or Lu. Tm's empty 4f level may really lie below the conduction band, and narrow the gap.", "The gap in r²SCAN is usually too narrow, unless a real 4f level lies inside it."], "values": {"formation_energy_eV_per_atom": -2.927, "energy_above_hull_meV_per_atom": 9, "band_gap_eV": 4.64, "gap_is_direct": false, "least_direct_gap_eV": 4.68, "density_g_per_cm3": 3.91, "volume_Å3_per_atom": 13.25, "magnetic_order_without_4f_moments": "none", "dimensions_of_bonding": 3, "is_polar": true, "nearest_neighbours_Å": {"Si–O": 1.61, "Tm–O": 2.2, "Na–O": 2.26}, "neighbours": {"Na1": "6 O (3 at 2.54 and 3 at 2.55 Å)", "Na2": "6 O (3 at 2.26 and 3 at 2.80 Å)", "Na3": "6 O (3 at 2.47 and 3 at 2.49 Å) [NaO₆ trigonal prism]", "Na4 and Na5": "4 O at 2.29 to 2.49 Å [NaO₄, with angles of 81 to 121°; more O from 3.04 Å]", "Tm1": "6 O at 2.24 Å [TmO₆ trigonal prism]", "Tm2 and Tm3": "6 O at 2.20 to 2.23 Å [TmO₆ octahedron, angles 85 to 97°]", "Si1 and Si2": "4 O at 1.61 to 1.67 Å [SiO₄ tetrahedron, angles 103 to 113°]", "O1, O2, O4, O5 and O6": "1 Si at 1.61 to 1.62 Å, 1 Tm at 2.20 to 2.24 Å and 2 Na at 2.29 to 2.55 Å", "O3": "2 Si at 1.67 Å (127° apart) and 1 Na at 2.26 Å", "O7": "1 Si at 1.63 Å, 1 Tm at 2.20 Å and 3 Na (1 at 2.36, 1 at 2.49 and 1 at 2.80 Å)"}, "shortest_distances_of_other_pairs_Å": {"Si–Si": 2.99, "Na–Si": 3.13, "Na–Tm": 3.13, "Na–Na": 3.26, "Tm–Si": 3.49}, "lowest_mixture_of_other_formulas": [{"formula": "NaTmSiO4", "space_group": "Pnma", "share_of_atoms": 0.538, "formation_energy_eV_per_atom": -3.262, "structure_is_by_analogy": true}, {"formula": "Na2SiO3", "space_group": "Cmc2_1", "share_of_atoms": 0.462, "formation_energy_eV_per_atom": -2.555, "structure_is_from": "the Materials Project"}], "energy_above_that_mixture_meV_per_atom": 9}, "structure": {"cell": {"a": 9.35, "c": 13.653}, "sites": [["Na", "2a", 0, 0, 0], ["Na", "2b", "1/3", "2/3", 0.2212], ["Na", "2b", "1/3", "2/3", 0.7491], ["Na", "6c", 0.0163, 0.6853, 0.5892], ["Na", "6c", 0.014, 0.6829, 0.9123], ["Tm", "2a", 0, 0, 0.2503], ["Tm", "2b", "1/3", "2/3", 0.5185], ["Tm", "2b", "1/3", "2/3", 0.9786], ["Si", "6c", 0.0194, 0.672, 0.1413], ["Si", "6c", 0.0191, 0.6723, 0.3603], ["O", "6c", 0.0448, 0.1961, 0.6401], ["O", "6c", 0.0488, 0.1984, 0.8594], ["O", "6c", 0.1025, 0.681, 0.251], ["O", "6c", 0.1259, 0.5155, 0.8796], ["O", "6c", 0.1265, 0.5148, 0.6208], ["O", "6c", 0.1691, 0.7304, 0.4384], ["O", "6c", 0.1741, 0.7282, 0.0666]], "relaxed_in": "r²SCAN", "before_relaxation": {"source": "a calculated one from the Materials Project", "space_group": "P6_3", "cell": {"a": 9.459, "c": 13.834}, "sites": [["Na", "2a", 0, 0, 0], ["Na", "2b", "1/3", "2/3", 0.2332], ["Na", "2b", "1/3", "2/3", 0.7502], ["Na", "6c", 0.0153, 0.6843, 0.5885], ["Na", "6c", 0.0156, 0.6836, 0.9114], ["Tm", "2a", 0, 0, 0.2505], ["Tm", "2b", "1/3", "2/3", 0.5185], ["Tm", "2b", "1/3", "2/3", 0.9815], ["Si", "6c", 0.018, 0.6708, 0.1417], ["Si", "6c", 0.0188, 0.6721, 0.3606], ["O", "6c", 0.0457, 0.197, 0.6415], ["O", "6c", 0.047, 0.1972, 0.8593], ["O", "6c", 0.0992, 0.6764, 0.2513], ["O", "6c", 0.1271, 0.5142, 0.8822], ["O", "6c", 0.1276, 0.5152, 0.6201], ["O", "6c", 0.1709, 0.7304, 0.4369], ["O", "6c", 0.1728, 0.7277, 0.0674]]}}, "notes_on_the_results": {"notes": ["Through their 6 O, Na1 and Na3 each share faces with 2 Tm, and corners with 6 Na (Na–O–Na 85 to 104°) and 6 Si. Through its 6 O, Na2 shares a face with 1 Tm, edges with 3 Si, and corners with 6 Na (Na–O–Na 93 to 159°) and 3 Si. Through their 4 O, Na4 and Na5 each share an edge with 1 Tm, and corners with 5 Na (Na–O–Na 85 to 159°), 2 Tm and 4 Si. Through its 6 O, Tm1 shares faces with 2 Na, and corners with 6 Na and 6 Si. Through its 6 O, Tm2 shares a face with 1 Na, edges with 3 Na, and corners with 3 Na and 6 Si. Through its 6 O, Tm3 shares faces with 2 Na, edges with 3 Na, and corners with 3 Na and 6 Si. Through its 4 O, Si1 shares an edge with 1 Na, and corners with 6 Na, 3 Tm and 1 Si (Si–O–Si 127°). Through its 4 O, Si2 shares corners with 7 Na, 3 Tm and 1 Si (Si–O–Si 127°).", "The relaxed crystal is itself among the listed phases, one from the Materials Project, and the Materials Project or the COD lists a sample in its space group.", "No moments survive from a start with parallel spins.", "The band gap is indirect, from M to Γ. The least direct gap lies at Γ."]}, "run_times": {"relaxation_and_ground_state": ["The learned potential PET-OMat, first guess at the structure, which DFT may not use (78 atoms): 15 s on 4 vCPUs (AMD EPYC).", "Our DFT code, r²SCAN single point, 2 runs (78 atoms): 30 s (48 k-points) and 48 s (18 k-points, spin-polarised) on 16 vCPUs (AMD EPYC).", "Our DFT code, r²SCAN relaxation (78 atoms, 18 k-points, 6 steps): 52 s on 16 vCPUs (AMD EPYC).", "Our DFT code, r²SCAN single point with band energies, 2 runs (78 atoms, 18 k-points): 54 s (bands at 24 k-points) and 84 s (bands at 42 k-points) on 16 vCPUs (AMD EPYC).", "Together these used 72 vCPU-minutes."]}}